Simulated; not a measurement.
{"formula": "Lu2Mn12P7", "space_group": "P-6", "property": "altermagnetism and spin splitting", "method": {"name": "r²SCAN", "program": "dft", "known_error": "Its classing of a given order agreed with a second analysis for all 137 antiferromagnets in our tests, so it is as sure as the calculated order and structure."}, "notes": ["The remaining notes are on the crystal's structure and ground state.", "A non-collinear magnetic order, of which none was calculated, may be lower.", "r²SCAN can give a metal moments that are too large, or that the real one lacks, and can choose the wrong order.", "r²SCAN's large moments on Mn made several metals' volumes over 5% too large in our tests."], "caution": "The crystal's structure or ground state is in some doubt; see the notes after the results.", "values": {"is_altermagnet": false, "largest_spin_moment_within_a_sphere_μB": 3.68}, "structure": {"cell": {"a": 9.584, "c": 3.628}, "sites": [["Lu", "1a", 0, 0, 0], ["Lu", "1d", "1/3", "2/3", 0.5], ["Mn", "3j", 0.0992, 0.3822, 0], ["Mn", "3j", 0.3908, 0.2187, 0], ["Mn", "3k", 0.0521, 0.7653, 0.5], ["Mn", "3k", 0.5337, 0.1034, 0.5], ["P", "1e", "2/3", "1/3", 0], ["P", "3j", 0.0859, 0.6206, 0], ["P", "3k", 0.2455, 0.0443, 0.5]], "relaxed_in": "r²SCAN", "starting_structure": "a calculated one from the Materials Project"}, "ground_state": {"method": "r²SCAN", "program": "dft", "energy_above_hull_meV_per_atom": 3, "magnetic_order": "antiferromagnetic"}, "notes_on_the_results": {"notes": ["In the calculated order, spins are opposed in 1/3 of the Mn1–Mn3 pairs at 2.65 Å and in all of the Mn1–Mn2 pairs at 2.68 Å. An element's sites are numbered as they come in the structure. The real crystal's pattern can be another.", "It isn't an altermagnet, since a translation takes one spin's atoms to the other's, which makes the two spins' bands the same at every k-point. None of the orders that were searched is one.", "The remaining notes are on the crystal's structure and ground state.", "In its magnetic order, a distortion strains the crystal by up to 0.3% and shifts atoms by up to 0.04 Å, which is averaged out in the structure that is given."]}}